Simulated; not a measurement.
{"formula": "BaCo2AsP", "space_group": "I4mm", "property": "band gap", "method": {"name": "HSE06, without phonons or spin–orbit coupling", "program": "dft", "known_error": "In our tests HSE06 closed several narrow gaps, of up to 0.3 eV, and an optical one of 0.75 eV. A zero can also be false where the real crystal has a lower symmetry."}, "notes": ["The run keeps the crystal's symmetry, so it could miss a gap that needs orbitals or charges to order.", "The remaining notes are on the crystal's structure and ground state.", "r²SCAN puts the magnetic metals Cr, Fe and Co too low in energy beside many of their compounds, so one that has been made can seem unstable, most of all where that element is among its competing phases.", "r²SCAN can give a metal moments that are too large, or that the real one lacks, and can choose the wrong order."], "caution": "Some of these results are doubtful; see the notes after them.", "values": {"band_gap_eV": 0.0, "sizes_of_the_largest_moments_within_atomic_spheres_μB": {"Co": 1.07}}, "structure": {"cell": {"a": 3.879, "c": 12.451}, "sites": [["Ba", "2a", 0, 0, 0], ["Co", "4b", 0, 0.5, 0.24], ["As", "2a", 0, 0, 0.3409], ["P", "2a", 0, 0, 0.6581]], "relaxed_in": "r²SCAN", "starting_structure": "a calculated one from the Open Quantum Materials Database"}, "ground_state": {"method": "r²SCAN", "program": "dft", "energy_above_hull_meV_per_atom": 49, "band_gap_eV": 0.0, "magnetic_order": "ferromagnetic", "kind_of_order_is_decided_in_this_method": false}, "notes_on_the_results": {"notes": ["Neither spin has a gap at the Fermi level in HSE06.", "HSE06's run for the gap ends with other moments than the ground state's: the net moment per formula unit goes from 1.12 to 1.76 μB.", "The remaining notes are on the crystal's structure and ground state.", "The magnetic order is undecided, since the lowest states are too close to rank with confidence."]}, "run_times": {"this_property": ["HSE06 single point with band energies (5 atoms, 147 k-points, bands at 10 k-points, spin-polarised): 42 s on 16 vCPUs (AMD EPYC).", "HSE06 single point (5 atoms, 147 k-points, spin-polarised): 31 s on 16 vCPUs (AMD EPYC).", "Together these used 19 vCPU-minutes."]}}